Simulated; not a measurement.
{"formula": "MgCu8In3", "space_group": "P3m1", "property": "plasma frequency and Fermi velocity", "method": {"name": "r²SCAN", "program": "The DFT code and BoltzTraP2 26.3.1", "known_error": "In our tests on 28 metals, its plasma frequencies missed the measured ones by 13% in the median and were mostly too high, most of all in the magnets Fe and FeSn, at 1.7 and 2.6 times the measured."}, "notes": ["BoltzTraP2 interpolated the bands from 1040 irreducible k-points. The sums over the Fermi surface are at 300 K, without spin–orbit coupling. The plasma frequency is Drude's, unscreened. All electrons are taken to have one mean free path λ, which isn't calculated. Correlations that make electrons heavier are left out."], "values": {"plasma_frequency_eV": 4.79, "rms_fermi_velocity_1e5_m_per_s": 7.2, "resistivity_times_mean_free_path_1e-16_ohm_m2": 17.2, "lowest_plasma_frequency_eV": 3.46, "highest_plasma_frequency_eV": 5.33, "resistivity_times_mean_free_path_along_best_axis_1e-16_ohm_m2": 14.9, "resistivity_times_mean_free_path_along_worst_axis_1e-16_ohm_m2": 25.2}, "structure": {"cell": {"a": 5.037, "c": 7.864}, "sites": [["Mg", "1a", 0, 0, 0], ["Cu", "1b", "1/3", "2/3", 0.0592], ["Cu", "1b", "1/3", "2/3", 0.5589], ["Cu", "3d", 0.1636, 0.8364, 0.3084], ["Cu", "3d", 0.5018, 0.4982, 0.8092], ["In", "1a", 0, 0, 0.6247], ["In", "1c", "2/3", "1/3", 0.1137], ["In", "1c", "2/3", "1/3", 0.4968]], "relaxed_in": "r²SCAN", "starting_structure": "a calculated one from the Alexandria database"}, "ground_state": {"method": "r²SCAN", "program": "dft", "energy_above_hull_meV_per_atom": 7, "magnetic_order": "none"}, "notes_on_the_results": {"notes": ["The plasma frequency is 5.33 eV in the ab plane and 3.46 along c, with a root mean square of 4.79. On their own k-mesh, these sums have 0.24 states per eV and atom at the Fermi level.", "The resistivity times λ is 14.9 × 10⁻¹⁶ Ω m² in the ab plane and 25.2 along c, with a harmonic mean of 17.2."]}, "run_times": {"this_property": ["r²SCAN single point with band energies (12 atoms, 288 k-points, bands at 54 k-points): 56 s on 4 vCPUs (Intel Xeon).", "r²SCAN single point with band energies, 7 runs (12 atoms, 288 k-points): from 17 s (bands at 320 k-points) to 49 s (bands at 520 k-points) on 16 vCPUs, summing to 3.7 min.", "BoltzTraP2, band interpolation and Boltzmann transport, 4 runs (12 atoms): from 11 s (6 bands, 348 irreducible k-points) to 15 s (6 bands, 54 irreducible k-points) on 4 vCPUs (AMD EPYC), summing to 52 s.", "Together these used 66 vCPU-minutes."]}}